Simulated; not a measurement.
{"formula": "AgInTe2", "space_group": "Pna2_1", "property": "dielectric response", "method": {"name": "r²SCAN perturbation theory for the field, and r²SCAN+rVV10 finite displacements for the vibrations, at 0 K", "program": "dft", "known_error": "In our tests against measurements, in r²SCAN, electronic permittivities over 5, in transition metals' compounds, were typically 16% too high (12 crystals), and static ones under 20 in those compounds were 13% off (10, mostly measured at room temperature)."}, "notes": ["In our tests on crystals that have gaps under 1.5 eV and no Pb or Bi, the electronic permittivity was up to 40% off.", "The indices and the reflectance, at normal incidence, hold well below the gap and above the vibrations, and the polarisability is by Clausius and Mossotti's relation. A single permittivity is a mean over directions, and the single index and the reflectance follow from the mean electronic permittivity. The principal indices are listed lowest first, and the birefringence is their spread.", "Tensors have x along a and y in the plane of a and b, and a Born tensor is that of the atom at its site's listed position, with a row for each direction of the field. An element's sites are numbered in the structure's order.", "The listed frequencies are harmonic, at Γ and transverse, with each degenerate set given once. Stability away from Γ wasn't calculated.", "The static permittivity is for a cell that keeps its shape, so it leaves out any part from a piezoelectric strain.", "The values leave out spin–orbit coupling.", "The remaining notes are on the crystal's structure and ground state.", "r²SCAN+rVV10 puts Cu's and Ag's filled d levels too high, so such a compound's gap is typically 0.6 to 1.1 eV too narrow, and can close.", "With spin–orbit coupling a gap in r²SCAN+rVV10 is usually too narrow, so it needn't be nearer the real one than the gap without."], "caution": "Some of these results are doubtful; see the notes after them.", "structure": {"cell": {"a": 7.846, "b": 9.11, "c": 7.488}, "sites": [["Ag", "4a", 0.0906, 0.1233, 0], ["In", "4a", 0.0777, 0.626, 0.0045], ["Te", "4a", 0.0786, 0.6299, 0.629], ["Te", "4a", 0.0852, 0.1206, 0.6298]], "relaxed_in": "r²SCAN+rVV10", "starting_structure": "a guess, made by putting other elements into another crystal's structure, and relaxing or resizing it with learned potentials"}, "values": {"static_permittivity": 11.3, "electronic_permittivity": 9.12, "ionic_permittivity": 2.2, "refractive_index": 3.02, "principal_refractive_indices": [3.004, 3.025, 3.03], "birefringence": 0.025, "reflectance_below_the_gap": 0.252, "electronic_polarisability_Å3_per_formula_unit": 23.3, "static_permittivity_tensor": [[11.4, 0, 0], [0, 11.0, 0], [0, 0, 11.6]], "electronic_permittivity_tensor": [[9.15, 0, 0], [0, 9.03, 0], [0, 0, 9.18]], "born_charges_e": [{"site": "Ag", "mean": 1.08, "tensor": [[1.02, 0, 0.01], [0.09, 1.07, 0.02], [-0.04, -0.07, 1.13]]}, {"site": "In", "mean": 2.71, "tensor": [[2.71, -0.3, 0.13], [0.19, 2.57, 0.31], [-0.11, -0.25, 2.86]]}, {"site": "Te1", "mean": -1.89, "tensor": [[-1.41, -0.16, -0.2], [-0.31, -1.86, -0.47], [-0.21, -0.46, -2.4]]}, {"site": "Te2", "mean": -1.9, "tensor": [[-2.32, 0.49, 0.09], [0.5, -1.78, 0.19], [0.02, 0.16, -1.59]]}], "infrared_active_frequencies_cm-1": [23, 24, 27, 35, 41, 42, 43, 47, 51, 54, 85, 101, 101, 105, 109, 116, 122, 124, 132, 132, 132, 134, 138, 140, 162, 166, 166, 167, 168, 168, 170, 172, 173], "permittivity_that_each_adds": [0.0, 0.03, 0.0, 0.02, 0.03, 0.0, 0.01, 0.01, 0.0, 0.0, 0.0, 0.0, 0.08, 0.01, 0.0, 0.0, 0.0, 0.0, 0.28, 0.0, 0.28, 0.0, 0.09, 0.0, 0.31, 0.08, 0.0, 0.37, 0.03, 0.36, 0.09, 0.12, 0.0], "other_optical_frequencies_cm-1": [24, 37, 42, 50, 85, 94, 124, 133, 136, 168, 169, 170], "highest_polar_longitudinal_frequency_cm-1": 182}, "measured": ["Measured on AgInTe2 (I-42d): electronic permittivity 6.48 (300 K, E perpendicular to [111]).", "Measured on AgInTe2 (I-42d): electronic permittivity 11.9 (298 K).", "Measured on AgInTe2 (I-42d): highest zone-centre phonon 168 cm⁻¹ (far-infrared reflectivity).", "Measured on AgInTe2 (chalcopyrite, I-42d): refractive index 3.4.", "Measured on AgInTe2 (I-42d): static permittivity 8.1 (300 K, E perpendicular to [111])."], "ground_state": {"method": "r²SCAN+rVV10", "program": "dft", "energy_above_hull_meV_per_atom": 6, "magnetic_order": "none"}, "notes_on_the_results": {"notes": ["The least direct gap is only 0.65 eV in r²SCAN+rVV10, whose gaps are usually too narrow, so the electronic permittivity and the figures that grow with it may be too large. In our tests r²SCAN's ε∞ was 7% above measurement in GaAs, but 29% in Cu₂O, whose band edge has d states.", "Of the 2.20 that the ions add to the mean permittivity, 0.37 comes from the vibration at 167 cm⁻¹ (kinetic energy 52% Te and 47% In), 0.36 from that at 168 cm⁻¹ (51% Te and 48% In) and 0.31 from that at 162 cm⁻¹ (56% In and 43% Te). The lowest vibration that adds 0.1 or more is at 132 cm⁻¹ (59% Te and 38% Ag), and adds 0.28. The polar vibrations' mean frequency, weighted by what each adds and taken over inverse squares, is 149 cm⁻¹. That leaves out those under 101 cm⁻¹, which together add only 0.10.", "The lowest optical vibration's kinetic energy is 46% Te, 42% Ag and 12% In, and the highest one's 57% In and 42% Te.", "The remaining notes are on the crystal's structure and ground state.", "The crystal lies 6 meV per atom above another structure of this formula, a measured one (COD 1509412) in space group I-42d."]}, "run_times": {"this_property": ["r²SCAN+rVV10 finite-difference Γ-point phonons with their ground state (16 atoms, 72 k-points): 11 min on 16 vCPUs (Intel Xeon).", "r²SCAN DFPT permittivity and Born charges with their ground state (16 atoms, 72 k-points, further k-points of its own for the field's response): 4.2 min on 16 vCPUs (Intel Xeon).", "Together these used 4.0 vCPU-hours."]}}